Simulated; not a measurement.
{"formula": "RhPd3Pt4", "space_group": "I4/mmm", "property": "relaxed structure and formation energy", "method": {"name": "r²SCAN", "program": "dft", "known_error": "On alloys and other crystals with few anions or none in our tests, it missed measured formation enthalpies by 0.05 eV per atom and volumes by 1.5% on average. Its competing phases and elements may have used any of our builds. Put on one zero, their energies agreed within 0.13 meV per atom in nine of ten, but about one magnetic run in fifty ended in another state."}, "notes": ["A learned potential took the relaxation's first steps, and DFT finished it. No distortion of lower symmetry was looked for, except any that an order of spins or orbitals brings, so the crystal may be unstable against one.", "The values with spin–orbit coupling rest on a further run, with no atom moved and the spins started along c. All the others leave it out.", "The hull is built from a list of measured and predicted phases of these elements, in the same method. Most of those were relaxed by a learned potential and then loosely by DFT, which in a few left the potential's cell as it was.", "In our tests the cohesive energies of 22 transition metals missed by 0.4 eV per atom on average, and a compound carries its elements' errors in proportion.", "The states at the Fermi level are averaged over about 0.1 eV.", "A label such as Pd1 counts that element's sites, in the structure's order.", "The formation energy is relative to fcc Rh, fcc Pd (ferromagnetic in r²SCAN, unlike the real metal; the moments lower that metal by about 10 meV per Pd atom) and fcc Pt.", "Our list of phases has no other structure of this formula, so none was compared.", "The magnetic orders were compared without spin–orbit coupling, which is strong on Rh, and can change which is lowest.", "r²SCAN can give a metal moments that are too large, or that the real one lacks, and can choose the wrong order."], "values": {"formation_energy_eV_per_atom": -0.022, "energy_above_hull_meV_per_atom": 15, "cohesive_energy_eV_per_atom": 5.08, "band_gap_eV": 0.0, "states_at_fermi_level_per_eV_per_atom": 1.49, "unenhanced_sommerfeld_coefficient_mJ_per_K2_per_mol_of_atoms": 3.51, "density_g_per_cm3": 16.67, "volume_Å3_per_atom": 14.97, "magnetic_order": "ferromagnetic", "kind_of_order_is_decided_in_this_method": true, "net_moment_μB_per_formula_unit": 2.97, "formation_energy_with_spin_orbit_eV_per_atom": -0.029, "band_gap_with_spin_orbit_eV": 0.0, "states_at_fermi_level_with_spin_orbit_per_eV_per_atom": 1.56, "dimensions_of_bonding": 3, "is_polar": false, "nearest_neighbours_Å": {"Pd–Pt": 2.75, "Rh–Pt": 2.75, "Pd–Pd": 2.76}, "neighbours": {"Rh": "8 Pt at 2.75 Å and 4 Pd at 2.76 Å [cuboctahedron]", "Pd1": "8 Pt at 2.75 Å and 4 Rh at 2.76 Å [cuboctahedron]", "Pd2": "4 Pd at 2.76 Å and 8 Pt at 2.79 Å [cuboctahedron]", "Pt": "2 Rh at 2.75 Å, 6 Pd (2 at 2.75 and 4 at 2.79 Å) and 4 Pt at 2.76 Å [cuboctahedron]"}, "shortest_distances_of_other_pairs_Å": {"Rh–Rh": 3.9}, "lowest_mixture_of_other_formulas": [{"formula": "PdPt", "space_group": "R-3m", "share_of_atoms": 0.75, "formation_energy_eV_per_atom": -0.04, "structure_is_from": "the Materials Project"}, {"formula": "RhPt", "space_group": "I4_1/amd", "share_of_atoms": 0.25, "formation_energy_eV_per_atom": -0.029, "structure_is_from": "Alexandria"}], "energy_above_that_mixture_meV_per_atom": 15}, "structure": {"cell": {"a": 3.901, "c": 15.739}, "sites": [["Rh", "2a", 0, 0, 0], ["Pd", "2b", 0, 0, 0.5], ["Pd", "4e", 0, 0, 0.2498], ["Pt", "8g", 0, 0.5, 0.123]], "relaxed_in": "r²SCAN", "before_relaxation": {"source": "a calculated one from the Alexandria database", "space_group": "I4/mmm", "cell": {"a": 3.927, "c": 15.901}, "sites": [["Rh", "2a", 0, 0, 0], ["Pd", "2b", 0, 0, 0.5], ["Pd", "4e", 0, 0, 0.2487], ["Pt", "8g", 0, 0.5, 0.1234]]}}, "notes_on_the_results": {"notes": ["Spin–orbit coupling takes its largest spin moment from 0.76 to 0.39 μB."]}, "run_times": {"relaxation_and_ground_state": ["The learned potential PET-MAD, first guess at the structure, which DFT may not use (8 atoms): 9 s on 4 vCPUs (Intel Xeon).", "r²SCAN single point, 21 runs: from 8 s (8 atoms, 64 k-points, spin-polarised) to 52 s (16 atoms, 196 k-points, spin-polarised, light settings) on 4 vCPUs (AMD EPYC), summing to 9.5 min.", "r²SCAN single point (16 atoms, 392 k-points, spin-polarised): 24 s on 16 vCPUs (AMD EPYC).", "r²SCAN relaxation, 5 runs (8 atoms): from 12 s (784 k-points, 4 steps) to 21 s (800 k-points, spin-polarised, 4 steps) on 16 vCPUs, summing to 79 s.", "r²SCAN relaxation (8 atoms, 400 k-points, 4 steps): 19 s on 4 vCPUs (AMD EPYC).", "r²SCAN single point, 3 runs (8 atoms, 400 k-points, spin-polarised, light settings): 2.1 to 2.4 min each on 4 vCPUs (AMD EPYC), summing to 6.7 min.", "r²SCAN single point, 4 runs (16 atoms, 200 k-points, spin-polarised, light settings): 54 to 65 s each on 16 vCPUs (AMD EPYC), summing to 3.9 min.", "r²SCAN single point with band energies (8 atoms, 784 k-points, bands at 172 k-points, spin-polarised): 23 s on 16 vCPUs (AMD EPYC).", "r²SCAN single point with density of states (8 atoms, 144 k-points, 1,152-point k-mesh for the density of states, spin-polarised): 24 s on 4 vCPUs (AMD EPYC).", "r²SCAN+SOC single point with density of states (8 atoms, 144 k-points, 1,152-point k-mesh for the density of states): 28 s on 16 vCPUs (AMD EPYC).", "Together these used 2.9 vCPU-hours."]}}